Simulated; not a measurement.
{"formula": "Y6Pt5Au", "space_group": "Cmmm", "property": "optical response and colour of a metal", "method": {"name": "r²SCAN", "program": "dft", "known_error": "In our tests on 21 metals, its reflectance near 633 nm missed the measured one by 4 percentage points in the median, but by 19 to 28 in copper, TiN and AuAl₂, and in an earlier test by 38 in VN."}, "notes": ["The spectrum is that of independent particles, without local fields or spin–orbit coupling. The free electrons' damping isn't calculated, but taken as 0.1 eV. The transitions between bands are smeared by 0.1 eV, and their lifetimes, which would smooth peaks and dips, are left out.", "A reflectance is a flat surface's at normal incidence, and the colour is that of its mirror reflection in daylight. They and ε are means over polarisations. The film is free-standing and has that mean ε, and the sunlight is AM1.5G. The sphere is far smaller than the wavelength, and a value for a range is a mean over photon energy.", "The lowest plasmon is taken as the first energy at which ε₁ rises through zero with an ε₂ under 2, or under 5 if that zero is sharp. The strongest peak of energy loss can lie far higher. Over 8 eV ε₁ often grazes zero, so the plasmon can be many eV wide, and another zero could have counted. Its energy hasn't been tested against measurement."], "values": {"unscreened_plasma_energy_of_free_electrons_eV": 6.29, "least_unscreened_plasma_energy_over_polarisations_eV": 6.14, "polarisation_of_plasmon_and_onset": "none, as they are those of the mean ε", "lowest_plasmon_eV": 10.97, "interband_onset_eV": null, "reflectance_percent": {"450 nm": 29, "550 nm": 46, "633 nm": 48, "650 nm": 48}, "permittivity_at_633_nm": {"ε1": -2.4, "ε2": 9.6}, "interband_ε2": {"0.5 eV": 17, "0.75 eV": 6.4, "1 eV": 4.3, "1.25 eV": 4.2, "1.5 eV": 5.8, "2 eV": 9.2, "3 eV": 6.1, "5 eV": 13}, "plasmonic_quality_−ε1/ε2_at_633_nm": 0.25, "colour_CIELAB": {"L*": 73, "a*": -2, "b*": 18, "C*": 18}, "sunlight_absorbed_by_an_opaque_piece_percent": 38, "daylight_through_a_10_nm_film_percent": 46, "width_of_hyperbolic_range_eV": 0.0, "absorption_of_a_small_sphere_in_water_um2_per_um3": {"400 to 700 nm": 28, "700 to 1350 nm": 9.2}, "mean_interband_ε2_from_800_to_2500_nm": 6.1}, "structure": {"cell": {"a": 4.944, "b": 14.831, "c": 7.004}, "sites": [["Y", "4k", 0, 0, 0.2447], ["Y", "8n", 0, 0.3311, 0.2475], ["Pt", "2b", 0.5, 0, 0], ["Pt", "4i", 0, 0.1662, 0], ["Pt", "4j", 0, 0.165, 0.5], ["Au", "2c", 0.5, 0, 0.5]], "relaxed_in": "r²SCAN", "starting_structure": "a calculated one from the Alexandria database"}, "ground_state": {"method": "r²SCAN", "program": "dft", "energy_above_hull_meV_per_atom": 74, "magnetic_order": "none"}, "notes_on_the_results": {"notes": ["The free electrons' plasma energy is 6.29 eV (6.4 along a, 6.1 along b and 6.4 along c). The mean ε₁ first rises through zero at 2.59 eV, but with an ε₂ of 6.2 that is too damped to count as a plasmon. The lowest zero that is sharp, or has little loss, is the plasmon at 10.97 eV.", "Up to 8 eV, the mean ε₂ of the transitions between bands has local peaks of 9.2 at 2.0 eV and 13 at 5.0 eV. It is already over 1 at 0.3 eV, the lowest energy that is looked at, so no onset is given. A clear window, in which it stays under 1 just above the plasmon, is looked for only where the plasmon lies under 5 eV.", "Between 0.5 and 5 eV, a small sphere of it in water absorbs with its most prominent peak at 2.51 eV, where its cross-section for each volume is 34 μm² per μm³ and ε is −0.56 + 6.0i. The sphere's plasmon needs ε₁ near −3.5 and a small ε₂."]}, "run_times": {"this_property": ["r²SCAN single point with independent-particle optics (12 atoms, 216 k-points, 108-point k-mesh for the optics, 219 bands, k·p interpolation between the k-points): 2.7 min on 4 vCPUs (Intel Xeon)."]}}